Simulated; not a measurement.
{"formula": "Ba3Gd2P4S16", "space_group": "Pbcn", "property": "a calculation that gave no result", "of": "the band gap in LAK, TASK, mTASK or HLE17, semilocal stand-ins for a hybrid", "method": {"name": "a meta-GGA made for gaps, starting from the crystal as relaxed in r²SCAN", "program": "VASP 6.6.1", "settings": {"functional": "mTASK"}, "in_general": "Each meta-GGA is self-consistent on the ground state's structure and magnetic order, without spin–orbit coupling. Against measured gaps, our mean signed errors for s–p semiconductors and for insulators over 4.5 eV were: TASK +0.1 and −0.5 eV, mTASK +0.4 and +0.5, LAK −0.2 and −2.4, HLE17 −0.3 and −1.7, and r²SCAN −0.6 and −2.5. All were low for oxides with empty d shells, and TASK averaged −0.7 in oxides and fluorides. VASP gives the levels, and our own scripts find the band edges. Any check in GPAW calls Libxc through a wrapper of our own for LAK and HLE17, and makes some of its PAW files afresh."}, "notes": ["Its times may leave out other runs that it had begun."], "structure": {"cell": {"a": 19.313, "b": 10.374, "c": 12.767}, "sites": [["Ba", "4c", 0, 0.1173, 0.25], ["Ba", "8d", 0.2275, 0.2109, 0.608], ["Gd", "8d", 0.0737, 0.3718, 0.8876], ["P", "8d", 0.1033, 0.4959, 0.1399], ["P", "8d", 0.131, 0.0616, 0.9518], ["S", "8d", 0.0176, 0.3881, 0.1004], ["S", "8d", 0.0323, 0.118, 0.9146], ["S", "8d", 0.0694, 0.32, 0.6686], ["S", "8d", 0.1464, 0.0687, 0.1117], ["S", "8d", 0.1497, 0.1158, 0.3948], ["S", "8d", 0.1526, 0.434, 0.2684], ["S", "8d", 0.1682, 0.4938, 0.5152], ["S", "8d", 0.1922, 0.2058, 0.8872]], "relaxed_in": "r²SCAN", "starting_structure": "a measured one from the Crystallography Open Database"}, "notes_on_the_results": {"notes": ["It was stopped before it finished."]}, "run_times": {"this_calculation": ["VASP, mTASK ground state and band-edge search, including its r²SCAN start, unfinished (100 atoms, 4 k-points, spin-polarised): 20 h on 60 vCPUs (AMD EPYC)."]}}